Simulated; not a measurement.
{"material": "amorphous Ta₀.₇Ga₀.₃O₂.₂ on GaN", "family": "amorphous insulators on GaN and silicon carbide", "design": {"channel": "GaN", "host": "Ta", "guest": "Ga", "share": 0.3, "nitrogen": 0}, "what": "one periodic stack of amorphous Ta₀.₇Ga₀.₃O₂.₂ and GaN(0001), with two interfaces", "formula": "Ga130Ta24H18N120O84", "method": "Quenched from the melt with the learned potential PET-MAD, and partly relaxed in r²SCAN with the channel's inner planes held. The barriers use this stack's line-up, HSE06 edges for the channel, and dielectric-dependent PBE0 edges for the vibrating glass. The channel is two mirrored halves, whose backs are capped with hydrogen and face each other across a gap.", "check_against_measurements": {"summary": "Barriers for holes were compared with 18 photoemission values from three groups, mostly of simple oxides on GaN. A change of insulator within one group's values was 0.63 eV off, against 1.03 eV for predicting no change, but among the metal oxides alone it was hardly better than predicting no change. Barriers for electrons failed the same check (1.6 eV off, no better than no change), and oxynitrides, the interface's own dipole and the other properties are unchecked.", "properties": {"barrier for holes": {"bar": "missed, with an error in a change of 0.63 eV, where 0.5 was allowed and predicting no change gives 1.03", "least_change_taken_as_resolved": "0.65 eV"}}, "failed": {"barrier for electrons": "an error in a change of 1.63 eV, against a bar of 0.50 and 1.60 for predicting no change"}}, "known_limit": "Against 12 measured cases on GaN and SiC, ten of this method's conduction edges were within about 0.8 eV, as often high as low. MgO's was about 3 eV too low, and that of an oxide of Al and Ti 1.5 eV too high. So a change in the barrier for electrons between insulators was no better than predicting none.", "caveats": ["By our own rule, a cell is partly crystallised if its cations' strongest Bragg peak is over half a perfect crystal's. Glassy ones have 0.15 to 0.4 of it, and some lie between.", "The hybrid's gaps of these glasses can miss those of real films by about 2 eV either way. Silica's is 9.9 eV against a measured 8.9 (Afanas'ev and Stesmans, 2000), and MgO's barriers on GaN are 2.3 eV for holes and 0.1 for electrons, against a measured 1.2 and 2.8 (Supardan and colleagues, 2019)."], "against_photoemission": "This very pair wasn't compared. In the check's Ta₂O₅ on GaN, the insulator's conduction edge over the channel's valence edge is 0.78 eV above one group's measured value, and the barrier for holes is 0.44 eV above one group's measured value. This design may miss by another amount.", "quench_ps": 13.8, "partly_crystallised": false, "strongest_bragg_peak_of_the_cations": 0.371, "barriers_ev": {"electrons": 1.753, "holes": 1.147}, "r2scan_gap_at_one_k_point_ev": 2.366, "largest_force_left_ev_angstrom": 0.066, "structure_from_learned_potential": {"lattice_angstrom": [[9.567, 5.524, 0.0], [-9.567, 5.524, 0.0], [0.0, 0.0, 46.49]], "sites_fractional": [["Ga", 0.0091, 0.508, 0.6033], ["Ga", 0.1732, 0.8357, 0.6057], ["Ga", 0.0055, 0.002, 0.6041], ["Ga", 0.166, 0.3345, 0.6026], ["Ga", 0.3403, 0.6683, 0.6036], ["Ga", 0.3364, 0.173, 0.6034], ["Ga", 0.5079, 0.5056, 0.6005], ["Ga", 0.6761, 0.8362, 0.6048], ["Ga", 0.501, 0.0034, 0.6031], ["Ga", 0.6709, 0.3399, 0.601], ["Ga", 0.8407, 0.6723, 0.6032], ["Ga", 0.8336, 0.1759, 0.6034], ["N", 0.1755, 0.6713, 0.5895], ["N", 0.3356, 0.0054, 0.5904], ["N", 0.1682, 0.1686, 0.5896], ["N", 0.3355, 0.5001, 0.5897], ["N", 0.5076, 0.8374, 0.5911], ["N", 0.5018, 0.336, 0.5884], ["N", 0.6753, 0.6729, 0.5884], ["N", 0.8386, 0.0075, 0.5917], ["N", 0.6669, 0.1694, 0.5887], ["N", 0.8413, 0.5061, 0.5899], ["N", 0.0086, 0.8385, 0.5898], ["N", 0.0018, 0.3382, 0.5892], ["Ga", 0.1679, 0.6677, 0.5478], ["Ga", 0.3329, 0.0003, 0.5482], ["Ga", 0.1667, 0.1665, 0.5477], ["Ga", 0.3331, 0.5001, 0.5475], ["Ga", 0.5014, 0.8339, 0.5483], ["Ga", 0.4995, 0.3329, 0.5469], ["Ga", 0.6685, 0.6681, 0.5471], ["Ga", 0.8342, 0.0011, 0.5485], ["Ga", 0.6666, 0.1666, 0.5472], ["Ga", 0.835, 0.5014, 0.5476], ["Ga", 0.0018, 0.8343, 0.548], ["Ga", 0.0, 0.3341, 0.5475], ["N", 0.0, 0.5, 0.5339], ["N", 0.1667, 0.8333, 0.5339], ["N", 0.0, 0.0, 0.5339], ["N", 0.1667, 0.3333, 0.5339], ["N", 0.3333, 0.6667, 0.5339], ["N", 0.3333, 0.1667, 0.5339], ["N", 0.5, 0.5, 0.5339], ["N", 0.6667, 0.8333, 0.5339], ["N", 0.5, 0.0, 0.5339], ["N", 0.6667, 0.3333, 0.5339], ["N", 0.8333, 0.6667, 0.5339], ["N", 0.8333, 0.1667, 0.5339], ["Ga", 0.0, 0.5, 0.4918], ["Ga", 0.1667, 0.8333, 0.4918], ["Ga", 0.0, 0.0, 0.4918], ["Ga", 0.1667, 0.3333, 0.4918], ["Ga", 0.3333, 0.6667, 0.4918], ["Ga", 0.3333, 0.1667, 0.4918], ["Ga", 0.5, 0.5, 0.4918], ["Ga", 0.6667, 0.8333, 0.4918], ["Ga", 0.5, 0.0, 0.4918], ["Ga", 0.6667, 0.3333, 0.4918], ["Ga", 0.8333, 0.6667, 0.4918], ["Ga", 0.8333, 0.1667, 0.4918], ["N", 0.1667, 0.6667, 0.478], ["N", 0.3333, 1.0, 0.478], ["N", 0.1667, 0.1667, 0.478], ["N", 0.3333, 0.5, 0.478], ["N", 0.5, 0.8333, 0.478], ["N", 0.5, 0.3333, 0.478], ["N", 0.6667, 0.6667, 0.478], ["N", 0.8333, 1.0, 0.478], ["N", 0.6667, 0.1667, 0.478], ["N", 0.8333, 0.5, 0.478], ["N", 0.0, 0.8333, 0.478], ["N", 1.0, 0.3333, 0.478], ["Ga", 0.1667, 0.6667, 0.4359], ["Ga", 0.3333, 1.0, 0.4359], ["Ga", 0.1667, 0.1667, 0.4359], ["Ga", 0.3333, 0.5, 0.4359], ["Ga", 0.5, 0.8333, 0.4359], ["Ga", 0.5, 0.3333, 0.4359], ["Ga", 0.6667, 0.6667, 0.4359], ["Ga", 0.8333, 1.0, 0.4359], ["Ga", 0.6667, 0.1667, 0.4359], ["Ga", 0.8333, 0.5, 0.4359], ["Ga", 0.0, 0.8333, 0.4359], ["Ga", 1.0, 0.3333, 0.4359], ["N", 0.0, 0.5, 0.4222], ["N", 0.1667, 0.8333, 0.4222], ["N", 0.0, 0.0, 0.4222], ["N", 0.1667, 0.3333, 0.4222], ["N", 0.3333, 0.6667, 0.4222], ["N", 0.3333, 0.1667, 0.4222], ["N", 0.5, 0.5, 0.4222], ["N", 0.6667, 0.8333, 0.4222], ["N", 0.5, 0.0, 0.4222], ["N", 0.6667, 0.3333, 0.4222], ["N", 0.8333, 0.6667, 0.4222], ["N", 0.8333, 0.1667, 0.4222], ["Ga", 0.0, 0.5, 0.3801], ["Ga", 0.1667, 0.8333, 0.3801], ["Ga", 0.0, 0.0, 0.3801], ["Ga", 0.1667, 0.3333, 0.3801], ["Ga", 0.3333, 0.6667, 0.3801], ["Ga", 0.3333, 0.1667, 0.3801], ["Ga", 0.5, 0.5, 0.3801], ["Ga", 0.6667, 0.8333, 0.3801], ["Ga", 0.5, 0.0, 0.3801], ["Ga", 0.6667, 0.3333, 0.3801], ["Ga", 0.8333, 0.6667, 0.3801], ["Ga", 0.8333, 0.1667, 0.3801], ["N", 0.1667, 0.6667, 0.3663], ["N", 0.3333, 1.0, 0.3663], ["N", 0.1667, 0.1667, 0.3663], ["N", 0.3333, 0.5, 0.3663], ["N", 0.5, 0.8333, 0.3663], ["N", 0.5, 0.3333, 0.3663], ["N", 0.6667, 0.6667, 0.3663], ["N", 0.8333, 1.0, 0.3663], ["N", 0.6667, 0.1667, 0.3663], ["N", 0.8333, 0.5, 0.3663], ["N", 0.0, 0.8333, 0.3663], ["N", 1.0, 0.3333, 0.3663], ["H", 0.3333, 1.0, 0.3444], ["H", 0.1667, 0.1667, 0.3444], ["H", 0.3333, 0.5, 0.3444], ["H", 0.5, 0.8333, 0.3444], ["H", 0.6667, 0.6667, 0.3444], ["H", 0.6667, 0.1667, 0.3444], ["H", 0.8333, 0.5, 0.3444], ["H", 0.0, 0.8333, 0.3444], ["H", 1.0, 0.3333, 0.3444], ["Ga", 0.9946, 0.4976, 0.0025], ["Ga", 0.1602, 0.8291, 0.9996], ["Ga", 0.9939, 0.0025, 0.9998], ["Ga", 0.1625, 0.3352, 0.0003], ["Ga", 0.3277, 0.6653, 0.0008], ["Ga", 0.325, 0.1668, 0.999], ["Ga", 0.4914, 0.503, 0.9998], ["Ga", 0.6636, 0.8364, 0.0001], ["Ga", 0.4948, 0.9975, 0.0013], ["Ga", 0.6575, 0.3316, 0.0008], ["Ga", 0.8267, 0.6648, 0.9997], ["Ga", 0.8267, 0.1694, 0.0001], ["N", 0.162, 0.6654, 0.0148], ["N", 0.3262, 0.9994, 0.0126], ["N", 0.161, 0.1665, 0.0138], ["N", 0.3275, 0.4997, 0.015], ["N", 0.4955, 0.8314, 0.0141], ["N", 0.4918, 0.3345, 0.0134], ["N", 0.6616, 0.6673, 0.013], ["N", 0.8293, 0.0037, 0.0141], ["N", 0.6605, 0.1671, 0.0146], ["N", 0.8254, 0.4977, 0.0142], ["N", 0.9943, 0.8344, 0.0129], ["N", 0.9946, 0.3311, 0.0145], ["Ga", 0.1666, 0.6667, 0.0562], ["Ga", 0.3321, 0.0002, 0.0553], ["Ga", 0.1661, 0.1668, 0.0556], ["Ga", 0.3327, 0.4998, 0.0562], ["Ga", 0.4997, 0.8329, 0.0559], ["Ga", 0.4985, 0.3335, 0.0555], ["Ga", 0.666, 0.6666, 0.0554], ["Ga", 0.8333, 0.0008, 0.0558], ["Ga", 0.6666, 0.167, 0.0561], ["Ga", 0.8319, 0.4996, 0.0561], ["Ga", 0.9995, 0.8338, 0.0553], ["Ga", 0.9995, 0.3324, 0.0561], ["N", 0.0, 0.5, 0.0696], ["N", 0.1667, 0.8333, 0.0696], ["N", 0.0, 0.0, 0.0696], ["N", 0.1667, 0.3333, 0.0696], ["N", 0.3333, 0.6667, 0.0696], ["N", 0.3333, 0.1667, 0.0696], ["N", 0.5, 0.5, 0.0696], ["N", 0.6667, 0.8333, 0.0696], ["N", 0.5, 0.0, 0.0696], ["N", 0.6667, 0.3333, 0.0696], ["N", 0.8333, 0.6667, 0.0696], ["N", 0.8333, 0.1667, 0.0696], ["Ga", 0.0, 0.5, 0.1117], ["Ga", 0.1667, 0.8333, 0.1117], ["Ga", 0.0, 0.0, 0.1117], ["Ga", 0.1667, 0.3333, 0.1117], ["Ga", 0.3333, 0.6667, 0.1117], ["Ga", 0.3333, 0.1667, 0.1117], ["Ga", 0.5, 0.5, 0.1117], ["Ga", 0.6667, 0.8333, 0.1117], ["Ga", 0.5, 0.0, 0.1117], ["Ga", 0.6667, 0.3333, 0.1117], ["Ga", 0.8333, 0.6667, 0.1117], ["Ga", 0.8333, 0.1667, 0.1117], ["N", 0.1667, 0.6667, 0.1255], ["N", 0.3333, 1.0, 0.1255], ["N", 0.1667, 0.1667, 0.1255], ["N", 0.3333, 0.5, 0.1255], ["N", 0.5, 0.8333, 0.1255], ["N", 0.5, 0.3333, 0.1255], ["N", 0.6667, 0.6667, 0.1255], ["N", 0.8333, 1.0, 0.1255], ["N", 0.6667, 0.1667, 0.1255], ["N", 0.8333, 0.5, 0.1255], ["N", 0.0, 0.8333, 0.1255], ["N", 1.0, 0.3333, 0.1255], ["Ga", 0.1667, 0.6667, 0.1676], ["Ga", 0.3333, 1.0, 0.1676], ["Ga", 0.1667, 0.1667, 0.1676], ["Ga", 0.3333, 0.5, 0.1676], ["Ga", 0.5, 0.8333, 0.1676], ["Ga", 0.5, 0.3333, 0.1676], ["Ga", 0.6667, 0.6667, 0.1676], ["Ga", 0.8333, 1.0, 0.1676], ["Ga", 0.6667, 0.1667, 0.1676], ["Ga", 0.8333, 0.5, 0.1676], ["Ga", 0.0, 0.8333, 0.1676], ["Ga", 1.0, 0.3333, 0.1676], ["N", 0.0, 0.5, 0.1814], ["N", 0.1667, 0.8333, 0.1814], ["N", 0.0, 0.0, 0.1814], ["N", 0.1667, 0.3333, 0.1814], ["N", 0.3333, 0.6667, 0.1814], ["N", 0.3333, 0.1667, 0.1814], ["N", 0.5, 0.5, 0.1814], ["N", 0.6667, 0.8333, 0.1814], ["N", 0.5, 0.0, 0.1814], ["N", 0.6667, 0.3333, 0.1814], ["N", 0.8333, 0.6667, 0.1814], ["N", 0.8333, 0.1667, 0.1814], ["Ga", 0.0, 0.5, 0.2235], ["Ga", 0.1667, 0.8333, 0.2235], ["Ga", 0.0, 0.0, 0.2235], ["Ga", 0.1667, 0.3333, 0.2235], ["Ga", 0.3333, 0.6667, 0.2235], ["Ga", 0.3333, 0.1667, 0.2235], ["Ga", 0.5, 0.5, 0.2235], ["Ga", 0.6667, 0.8333, 0.2235], ["Ga", 0.5, 0.0, 0.2235], ["Ga", 0.6667, 0.3333, 0.2235], ["Ga", 0.8333, 0.6667, 0.2235], ["Ga", 0.8333, 0.1667, 0.2235], ["N", 0.1667, 0.6667, 0.2372], ["N", 0.3333, 1.0, 0.2372], ["N", 0.1667, 0.1667, 0.2372], ["N", 0.3333, 0.5, 0.2372], ["N", 0.5, 0.8333, 0.2372], ["N", 0.5, 0.3333, 0.2372], ["N", 0.6667, 0.6667, 0.2372], ["N", 0.8333, 1.0, 0.2372], ["N", 0.6667, 0.1667, 0.2372], ["N", 0.8333, 0.5, 0.2372], ["N", 0.0, 0.8333, 0.2372], ["N", 1.0, 0.3333, 0.2372], ["H", 0.3333, 1.0, 0.2592], ["H", 0.1667, 0.1667, 0.2592], ["H", 0.3333, 0.5, 0.2592], ["H", 0.5, 0.8333, 0.2592], ["H", 0.6667, 0.6667, 0.2592], ["H", 0.6667, 0.1667, 0.2592], ["H", 0.8333, 0.5, 0.2592], ["H", 0.0, 0.8333, 0.2592], ["H", 1.0, 0.3333, 0.2592], ["O", 0.5965, 0.1583, 0.862], ["Ga", 0.6875, 0.6732, 0.7315], ["Ta", 0.3529, 0.3992, 0.7226], ["Ga", 0.9826, 0.6221, 0.7847], ["O", 0.9743, 0.3263, 0.8212], ["O", 0.8727, 0.7081, 0.6419], ["O", 0.8096, 0.5606, 0.7994], ["O", 0.8844, 0.1928, 0.8695], ["O", 0.8451, 0.9814, 0.6903], ["O", 0.4872, 0.1467, 0.9114], ["Ta", 0.3363, 0.3193, 0.8213], ["Ta", 0.9817, 0.6663, 0.9386], ["Ta", 0.9621, 0.1474, 0.8348], ["O", 0.3069, 0.1864, 0.959], ["O", 0.5012, 0.1221, 0.7702], ["O", 0.7012, 0.8685, 0.9615], ["O", 0.267, 0.7904, 0.863], ["O", 0.6837, 0.8345, 0.742], ["O", 0.692, 0.8104, 0.6443], ["Ga", 0.9969, 0.3479, 0.6593], ["O", 0.8396, 0.894, 0.9064], ["O", 0.5749, 0.4127, 0.9097], ["O", 0.8498, 0.0856, 0.7398], ["O", 0.4202, 0.7061, 0.8242], ["O", 0.9737, 0.4822, 0.9632], ["Ta", 0.7222, 0.5814, 0.8317], ["O", 0.7337, 0.0343, 0.8312], ["O", 0.0929, 0.6315, 0.8219], ["O", 0.3411, 0.9152, 0.8066], ["O", 0.536, 0.7715, 0.6911], ["O", 0.0175, 0.002, 0.645], ["Ga", 0.4981, 0.3582, 0.6604], ["O", 0.3548, 0.6583, 0.644], ["O", 0.328, 0.6444, 0.962], ["O", 0.1433, 0.4647, 0.916], ["O", 0.7322, 0.6854, 0.6933], ["O", 0.2968, 0.1737, 0.7977], ["O", 0.0651, 0.5064, 0.7753], ["Ta", 0.0565, 0.8516, 0.7358], ["O", 0.203, 0.8263, 0.6436], ["O", 0.1363, 0.7828, 0.9614], ["O", 0.8306, 0.6439, 0.9605], ["O", 0.0488, 0.519, 0.6431], ["O", 0.1482, 0.9469, 0.8532], ["O", 0.3084, 0.3449, 0.9178], ["O", 0.5347, 0.5218, 0.6397], ["Ta", 0.9561, 0.3653, 0.9306], ["Ga", 0.9688, 0.1645, 0.7079], ["O", 0.9797, 0.329, 0.6975], ["O", 0.0261, 0.662, 0.7433], ["Ga", 0.2054, 0.6809, 0.6595], ["O", 0.9493, 0.0904, 0.7956], ["O", 0.1219, 0.3009, 0.6418], ["O", 0.1491, 0.2048, 0.6983], ["O", 0.2227, 0.4529, 0.7351], ["O", 0.5616, 0.8679, 0.8641], ["O", 0.5098, 0.0023, 0.9623], ["Ta", 0.8631, 0.8268, 0.6686], ["O", 0.2511, 0.9436, 0.7474], ["Ta", 0.6151, 0.1499, 0.9376], ["O", 0.6529, 0.3471, 0.64], ["Ta", 0.1785, 0.8338, 0.8267], ["Ta", 0.6201, 0.8346, 0.8217], ["O", 0.6462, 0.698, 0.8424], ["Ta", 0.6372, 0.1854, 0.6639], ["O", 0.7551, 0.8298, 0.7964], ["O", 0.33, 0.2125, 0.643], ["O", 0.9947, 0.0337, 0.9598], ["O", 0.1584, 0.345, 0.9609], ["O", 0.7743, 0.279, 0.9128], ["O", 0.0505, 0.0099, 0.7516], ["Ta", 0.3643, 0.6982, 0.8643], ["Ta", 0.1654, 0.5899, 0.7366], ["O", 0.9568, 0.525, 0.9124], ["Ta", 0.1386, 0.4814, 0.8142], ["Ga", 0.514, 0.657, 0.6603], ["Ta", 0.1496, 0.1803, 0.9326], ["O", 0.0183, 0.8571, 0.6972], ["O", 0.8103, 0.1845, 0.96], ["Ta", 0.8187, 0.9948, 0.9343], ["O", 0.5168, 0.0331, 0.6426], ["O", 0.695, 0.4385, 0.8573], ["Ga", 0.161, 0.1721, 0.6602], ["O", 0.8219, 0.2294, 0.6419], ["O", 0.9146, 0.9764, 0.8533], ["O", 0.8606, 0.7656, 0.7506], ["O", 0.6725, 0.0182, 0.9132], ["O", 0.5174, 0.9479, 0.7308], ["O", 0.5376, 0.2499, 0.6858], ["O", 0.3065, 0.7291, 0.7564], ["Ta", 0.6558, 0.9344, 0.7103], ["O", 0.1535, 0.2368, 0.8417], ["O", 0.4167, 0.4439, 0.685], ["Ta", 0.8669, 0.9558, 0.7655], ["Ta", 0.3171, 0.5216, 0.9335], ["O", 0.5698, 0.9051, 0.7872], ["Ta", 0.5486, 0.2947, 0.8789], ["Ta", 0.693, 0.07, 0.8711], ["O", 0.404, 0.6444, 0.9017], ["Ta", 0.9853, 0.8856, 0.8768], ["O", 0.4655, 0.4937, 0.96], ["O", 0.5196, 0.5278, 0.7406], ["O", 0.3411, 0.2424, 0.7374], ["O", 0.1917, 0.6512, 0.6985], ["O", 0.1205, 0.0614, 0.9031], ["O", 0.2164, 0.5198, 0.8528], ["Ga", 0.473, 0.3459, 0.9424], ["O", 0.6071, 0.2963, 0.9613], ["O", 0.8882, 0.7177, 0.8546], ["O", 0.9796, 0.1907, 0.9217], ["O", 0.3975, 0.2734, 0.8585], ["Ga", 0.342, 0.1266, 0.7633], ["O", 0.2665, 0.4258, 0.8007], ["O", 0.5274, 0.4554, 0.8169], ["Ta", 0.4401, 0.9321, 0.768], ["O", 0.0049, 0.7892, 0.9096], ["O", 0.0653, 0.8148, 0.7944], ["O", 0.6955, 0.1101, 0.693]]}, "structure_after_r2scan": {"lattice_angstrom": [[9.567, 5.524, 0.0], [-9.567, 5.524, 0.0], [0.0, 0.0, 46.49]], "sites_fractional": [["Ga", 0.0095, 0.5074, 0.6037], ["Ga", 0.1731, 0.8351, 0.6058], ["Ga", 0.0062, 0.0019, 0.6046], ["Ga", 0.1666, 0.3339, 0.6029], ["Ga", 0.3402, 0.6689, 0.6034], ["Ga", 0.3366, 0.1724, 0.6034], ["Ga", 0.5074, 0.5051, 0.6014], ["Ga", 0.6774, 0.8371, 0.6045], ["Ga", 0.5018, 0.0033, 0.6029], ["Ga", 0.6711, 0.3394, 0.6013], ["Ga", 0.8405, 0.6723, 0.6032], ["Ga", 0.8343, 0.1758, 0.6033], ["N", 0.1751, 0.6708, 0.5894], ["N", 0.3358, 0.0048, 0.5904], ["N", 0.1685, 0.1685, 0.5896], ["N", 0.3356, 0.5001, 0.5899], ["N", 0.5082, 0.8376, 0.5908], ["N", 0.5024, 0.3366, 0.5886], ["N", 0.6745, 0.6719, 0.5886], ["N", 0.8401, 0.0082, 0.5915], ["N", 0.6678, 0.1698, 0.5886], ["N", 0.8418, 0.5059, 0.5901], ["N", 0.0087, 0.8386, 0.5898], ["N", 0.0027, 0.3382, 0.5893], ["Ga", 0.1677, 0.6676, 0.5479], ["Ga", 0.3329, 0.0003, 0.5482], ["Ga", 0.1666, 0.1665, 0.5478], ["Ga", 0.3331, 0.4999, 0.5477], ["Ga", 0.5014, 0.8339, 0.5482], ["Ga", 0.4997, 0.3333, 0.5472], ["Ga", 0.6682, 0.6677, 0.5473], ["Ga", 0.8344, 0.0011, 0.5485], ["Ga", 0.6667, 0.1667, 0.5472], ["Ga", 0.8351, 0.5014, 0.5478], ["Ga", 0.0019, 0.8344, 0.5482], ["Ga", 0.0003, 0.3342, 0.5476], ["N", 0.0, 0.5, 0.5339], ["N", 0.1667, 0.8333, 0.5339], ["N", 0.0, 0.0, 0.5339], ["N", 0.1667, 0.3333, 0.5339], ["N", 0.3333, 0.6667, 0.5339], ["N", 0.3333, 0.1667, 0.5339], ["N", 0.5, 0.5, 0.5339], ["N", 0.6667, 0.8333, 0.5339], ["N", 0.5, 0.0, 0.5339], ["N", 0.6667, 0.3333, 0.5339], ["N", 0.8333, 0.6667, 0.5339], ["N", 0.8333, 0.1667, 0.5339], ["Ga", 0.0, 0.5, 0.4918], ["Ga", 0.1667, 0.8333, 0.4918], ["Ga", 0.0, 0.0, 0.4918], ["Ga", 0.1667, 0.3333, 0.4918], ["Ga", 0.3333, 0.6667, 0.4918], ["Ga", 0.3333, 0.1667, 0.4918], ["Ga", 0.5, 0.5, 0.4918], ["Ga", 0.6667, 0.8333, 0.4918], ["Ga", 0.5, 0.0, 0.4918], ["Ga", 0.6667, 0.3333, 0.4918], ["Ga", 0.8333, 0.6667, 0.4918], ["Ga", 0.8333, 0.1667, 0.4918], ["N", 0.1667, 0.6667, 0.478], ["N", 0.3333, 1.0, 0.478], ["N", 0.1667, 0.1667, 0.478], ["N", 0.3333, 0.5, 0.478], ["N", 0.5, 0.8333, 0.478], ["N", 0.5, 0.3333, 0.478], ["N", 0.6667, 0.6667, 0.478], ["N", 0.8333, 1.0, 0.478], ["N", 0.6667, 0.1667, 0.478], ["N", 0.8333, 0.5, 0.478], ["N", 0.0, 0.8333, 0.478], ["N", 1.0, 0.3333, 0.478], ["Ga", 0.1667, 0.6667, 0.4359], ["Ga", 0.3333, 1.0, 0.4359], ["Ga", 0.1667, 0.1667, 0.4359], ["Ga", 0.3333, 0.5, 0.4359], ["Ga", 0.5, 0.8333, 0.4359], ["Ga", 0.5, 0.3333, 0.4359], ["Ga", 0.6667, 0.6667, 0.4359], ["Ga", 0.8333, 1.0, 0.4359], ["Ga", 0.6667, 0.1667, 0.4359], ["Ga", 0.8333, 0.5, 0.4359], ["Ga", 0.0, 0.8333, 0.4359], ["Ga", 1.0, 0.3333, 0.4359], ["N", 0.0, 0.5, 0.4222], ["N", 0.1667, 0.8333, 0.4222], ["N", 0.0, 0.0, 0.4222], ["N", 0.1667, 0.3333, 0.4222], ["N", 0.3333, 0.6667, 0.4222], ["N", 0.3333, 0.1667, 0.4222], ["N", 0.5, 0.5, 0.4222], ["N", 0.6667, 0.8333, 0.4222], ["N", 0.5, 0.0, 0.4222], ["N", 0.6667, 0.3333, 0.4222], ["N", 0.8333, 0.6667, 0.4222], ["N", 0.8333, 0.1667, 0.4222], ["Ga", 0.0, 0.5, 0.3801], ["Ga", 0.1667, 0.8333, 0.3801], ["Ga", 0.0, 0.0, 0.3801], ["Ga", 0.1667, 0.3333, 0.3801], ["Ga", 0.3333, 0.6667, 0.3801], ["Ga", 0.3333, 0.1667, 0.3801], ["Ga", 0.5, 0.5, 0.3801], ["Ga", 0.6667, 0.8333, 0.3801], ["Ga", 0.5, 0.0, 0.3801], ["Ga", 0.6667, 0.3333, 0.3801], ["Ga", 0.8333, 0.6667, 0.3801], ["Ga", 0.8333, 0.1667, 0.3801], ["N", 0.1667, 0.6667, 0.3663], ["N", 0.3333, 1.0, 0.3663], ["N", 0.1667, 0.1667, 0.3663], ["N", 0.3333, 0.5, 0.3663], ["N", 0.5, 0.8333, 0.3663], ["N", 0.5, 0.3333, 0.3663], ["N", 0.6667, 0.6667, 0.3663], ["N", 0.8333, 1.0, 0.3663], ["N", 0.6667, 0.1667, 0.3663], ["N", 0.8333, 0.5, 0.3663], ["N", 0.0, 0.8333, 0.3663], ["N", 1.0, 0.3333, 0.3663], ["H", 0.3333, 1.0, 0.3444], ["H", 0.1667, 0.1667, 0.3444], ["H", 0.3333, 0.5, 0.3444], ["H", 0.5, 0.8333, 0.3444], ["H", 0.6667, 0.6667, 0.3444], ["H", 0.6667, 0.1667, 0.3444], ["H", 0.8333, 0.5, 0.3444], ["H", 0.0, 0.8333, 0.3444], ["H", 1.0, 0.3333, 0.3444], ["Ga", 0.9964, 0.4941, 0.0021], ["Ga", 0.1606, 0.8248, 0.9994], ["Ga", 0.995, 0.9981, 0.0], ["Ga", 0.1636, 0.3309, 0.0005], ["Ga", 0.3285, 0.661, 0.0004], ["Ga", 0.3256, 0.1623, 0.9992], ["Ga", 0.4924, 0.4985, 0.9996], ["Ga", 0.6648, 0.8323, 0.0001], ["Ga", 0.4952, 0.9929, 0.0013], ["Ga", 0.6583, 0.3266, 0.0004], ["Ga", 0.8278, 0.6612, 0.9994], ["Ga", 0.8282, 0.1675, 0.0002], ["N", 0.1634, 0.6618, 0.0146], ["N", 0.327, 0.9953, 0.0125], ["N", 0.162, 0.1627, 0.014], ["N", 0.3288, 0.496, 0.0148], ["N", 0.4964, 0.827, 0.014], ["N", 0.4933, 0.3305, 0.0132], ["N", 0.6626, 0.6631, 0.0129], ["N", 0.8305, 0.0013, 0.0138], ["N", 0.6609, 0.163, 0.0146], ["N", 0.8266, 0.4937, 0.0137], ["N", 0.995, 0.8302, 0.0129], ["N", 0.9963, 0.3284, 0.0145], ["Ga", 0.1669, 0.6663, 0.0561], ["Ga", 0.3322, 0.9996, 0.0553], ["Ga", 0.1662, 0.1664, 0.0557], ["Ga", 0.3329, 0.4995, 0.0561], ["Ga", 0.4997, 0.8321, 0.0559], ["Ga", 0.4989, 0.3332, 0.0554], ["Ga", 0.6661, 0.666, 0.0554], ["Ga", 0.8333, 0.0007, 0.0557], ["Ga", 0.6665, 0.1666, 0.0561], ["Ga", 0.8321, 0.4992, 0.0558], ["Ga", 0.9994, 0.8331, 0.0553], ["Ga", 0.9998, 0.3324, 0.0562], ["N", 0.0, 0.5, 0.0696], ["N", 0.1667, 0.8333, 0.0696], ["N", 0.0, 0.0, 0.0696], ["N", 0.1667, 0.3333, 0.0696], ["N", 0.3333, 0.6667, 0.0696], ["N", 0.3333, 0.1667, 0.0696], ["N", 0.5, 0.5, 0.0696], ["N", 0.6667, 0.8333, 0.0696], ["N", 0.5, 0.0, 0.0696], ["N", 0.6667, 0.3333, 0.0696], ["N", 0.8333, 0.6667, 0.0696], ["N", 0.8333, 0.1667, 0.0696], ["Ga", 0.0, 0.5, 0.1117], ["Ga", 0.1667, 0.8333, 0.1117], ["Ga", 0.0, 0.0, 0.1117], ["Ga", 0.1667, 0.3333, 0.1117], ["Ga", 0.3333, 0.6667, 0.1117], ["Ga", 0.3333, 0.1667, 0.1117], ["Ga", 0.5, 0.5, 0.1117], ["Ga", 0.6667, 0.8333, 0.1117], ["Ga", 0.5, 0.0, 0.1117], ["Ga", 0.6667, 0.3333, 0.1117], ["Ga", 0.8333, 0.6667, 0.1117], ["Ga", 0.8333, 0.1667, 0.1117], ["N", 0.1667, 0.6667, 0.1255], ["N", 0.3333, 1.0, 0.1255], ["N", 0.1667, 0.1667, 0.1255], ["N", 0.3333, 0.5, 0.1255], ["N", 0.5, 0.8333, 0.1255], ["N", 0.5, 0.3333, 0.1255], ["N", 0.6667, 0.6667, 0.1255], ["N", 0.8333, 1.0, 0.1255], ["N", 0.6667, 0.1667, 0.1255], ["N", 0.8333, 0.5, 0.1255], ["N", 0.0, 0.8333, 0.1255], ["N", 1.0, 0.3333, 0.1255], ["Ga", 0.1667, 0.6667, 0.1676], ["Ga", 0.3333, 1.0, 0.1676], ["Ga", 0.1667, 0.1667, 0.1676], ["Ga", 0.3333, 0.5, 0.1676], ["Ga", 0.5, 0.8333, 0.1676], ["Ga", 0.5, 0.3333, 0.1676], ["Ga", 0.6667, 0.6667, 0.1676], ["Ga", 0.8333, 1.0, 0.1676], ["Ga", 0.6667, 0.1667, 0.1676], ["Ga", 0.8333, 0.5, 0.1676], ["Ga", 0.0, 0.8333, 0.1676], ["Ga", 1.0, 0.3333, 0.1676], ["N", 0.0, 0.5, 0.1814], ["N", 0.1667, 0.8333, 0.1814], ["N", 0.0, 0.0, 0.1814], ["N", 0.1667, 0.3333, 0.1814], ["N", 0.3333, 0.6667, 0.1814], ["N", 0.3333, 0.1667, 0.1814], ["N", 0.5, 0.5, 0.1814], ["N", 0.6667, 0.8333, 0.1814], ["N", 0.5, 0.0, 0.1814], ["N", 0.6667, 0.3333, 0.1814], ["N", 0.8333, 0.6667, 0.1814], ["N", 0.8333, 0.1667, 0.1814], ["Ga", 0.0, 0.5, 0.2235], ["Ga", 0.1667, 0.8333, 0.2235], ["Ga", 0.0, 0.0, 0.2235], ["Ga", 0.1667, 0.3333, 0.2235], ["Ga", 0.3333, 0.6667, 0.2235], ["Ga", 0.3333, 0.1667, 0.2235], ["Ga", 0.5, 0.5, 0.2235], ["Ga", 0.6667, 0.8333, 0.2235], ["Ga", 0.5, 0.0, 0.2235], ["Ga", 0.6667, 0.3333, 0.2235], ["Ga", 0.8333, 0.6667, 0.2235], ["Ga", 0.8333, 0.1667, 0.2235], ["N", 0.1667, 0.6667, 0.2372], ["N", 0.3333, 1.0, 0.2372], ["N", 0.1667, 0.1667, 0.2372], ["N", 0.3333, 0.5, 0.2372], ["N", 0.5, 0.8333, 0.2372], ["N", 0.5, 0.3333, 0.2372], ["N", 0.6667, 0.6667, 0.2372], ["N", 0.8333, 1.0, 0.2372], ["N", 0.6667, 0.1667, 0.2372], ["N", 0.8333, 0.5, 0.2372], ["N", 0.0, 0.8333, 0.2372], ["N", 1.0, 0.3333, 0.2372], ["H", 0.3333, 1.0, 0.2592], ["H", 0.1667, 0.1667, 0.2592], ["H", 0.3333, 0.5, 0.2592], ["H", 0.5, 0.8333, 0.2592], ["H", 0.6667, 0.6667, 0.2592], ["H", 0.6667, 0.1667, 0.2592], ["H", 0.8333, 0.5, 0.2592], ["H", 0.0, 0.8333, 0.2592], ["H", 1.0, 0.3333, 0.2592], ["O", 0.6062, 0.1524, 0.8603], ["Ga", 0.6874, 0.659, 0.7313], ["Ta", 0.3509, 0.3815, 0.7234], ["Ga", 0.9832, 0.6053, 0.7846], ["O", 0.9755, 0.3095, 0.8208], ["O", 0.8713, 0.7063, 0.6418], ["O", 0.8112, 0.5448, 0.7994], ["O", 0.8933, 0.1798, 0.8704], ["O", 0.8456, 0.9724, 0.6906], ["O", 0.4935, 0.1307, 0.9107], ["Ta", 0.3428, 0.3137, 0.8215], ["Ta", 0.9817, 0.651, 0.9392], ["Ta", 0.9667, 0.134, 0.8356], ["O", 0.3094, 0.1751, 0.959], ["O", 0.5053, 0.108, 0.7726], ["O", 0.7035, 0.8526, 0.9616], ["O", 0.2634, 0.7681, 0.8631], ["O", 0.6809, 0.8175, 0.7426], ["O", 0.6954, 0.8145, 0.6437], ["Ga", 0.9981, 0.3446, 0.6598], ["O", 0.8425, 0.8696, 0.9061], ["O", 0.5768, 0.3967, 0.91], ["O", 0.8463, 0.069, 0.7402], ["O", 0.4352, 0.6951, 0.8253], ["O", 0.9822, 0.4783, 0.9625], ["Ta", 0.7297, 0.5759, 0.8316], ["O", 0.7412, 0.023, 0.8338], ["O", 0.0927, 0.6121, 0.8218], ["O", 0.3385, 0.891, 0.8075], ["O", 0.5368, 0.765, 0.6919], ["O", 0.0206, 0.0004, 0.6452], ["Ga", 0.4995, 0.3536, 0.6609], ["O", 0.3581, 0.6639, 0.6436], ["O", 0.3253, 0.6324, 0.9616], ["O", 0.1382, 0.4476, 0.9159], ["O", 0.7351, 0.6798, 0.6931], ["O", 0.3091, 0.1702, 0.7981], ["O", 0.0686, 0.4929, 0.7748], ["Ta", 0.0596, 0.8411, 0.7367], ["O", 0.2004, 0.8228, 0.6437], ["O", 0.1359, 0.7742, 0.9614], ["O", 0.8325, 0.638, 0.9601], ["O", 0.0517, 0.5163, 0.6434], ["O", 0.1619, 0.9397, 0.8537], ["O", 0.3072, 0.3315, 0.9177], ["O", 0.5296, 0.5207, 0.6408], ["Ta", 0.9517, 0.3509, 0.93], ["Ga", 0.966, 0.1543, 0.7086], ["O", 0.9733, 0.3167, 0.6976], ["O", 0.0291, 0.6508, 0.7435], ["Ga", 0.2063, 0.6802, 0.6602], ["O", 0.9427, 0.0688, 0.7966], ["O", 0.1225, 0.2977, 0.6422], ["O", 0.1461, 0.195, 0.6991], ["O", 0.2256, 0.4451, 0.7344], ["O", 0.5619, 0.8623, 0.8657], ["O", 0.5104, 0.9881, 0.9624], ["Ta", 0.8713, 0.8245, 0.67], ["O", 0.2527, 0.9335, 0.7479], ["Ta", 0.6172, 0.1359, 0.938], ["O", 0.6506, 0.3425, 0.6403], ["Ta", 0.1744, 0.8139, 0.8275], ["Ta", 0.632, 0.8243, 0.8242], ["O", 0.6654, 0.6977, 0.8467], ["Ta", 0.6392, 0.1795, 0.6643], ["O", 0.7536, 0.8019, 0.7974], ["O", 0.331, 0.2101, 0.6428], ["O", 0.9972, 0.0172, 0.9599], ["O", 0.16, 0.3322, 0.961], ["O", 0.7708, 0.2508, 0.9094], ["O", 0.0463, 0.9944, 0.7526], ["Ta", 0.3699, 0.6861, 0.8648], ["Ta", 0.1724, 0.5838, 0.7371], ["O", 0.9399, 0.5015, 0.9125], ["Ta", 0.1401, 0.4649, 0.814], ["Ga", 0.5223, 0.6695, 0.6588], ["Ta", 0.1506, 0.1666, 0.9329], ["O", 0.022, 0.8495, 0.6976], ["O", 0.8122, 0.189, 0.9602], ["Ta", 0.8223, 0.9715, 0.9336], ["O", 0.5181, 0.0312, 0.6423], ["O", 0.7023, 0.4352, 0.8577], ["Ga", 0.1641, 0.1707, 0.6609], ["O", 0.8231, 0.2295, 0.6417], ["O", 0.9264, 0.9646, 0.8539], ["O", 0.8608, 0.7511, 0.7504], ["O", 0.677, 0.9995, 0.9149], ["O", 0.5217, 0.9402, 0.7328], ["O", 0.5402, 0.2432, 0.6861], ["O", 0.3145, 0.7208, 0.7573], ["Ta", 0.6567, 0.9262, 0.7118], ["O", 0.1597, 0.2258, 0.8414], ["O", 0.4079, 0.4169, 0.6859], ["Ta", 0.8617, 0.9358, 0.7663], ["Ta", 0.3139, 0.5063, 0.934], ["O", 0.5882, 0.9024, 0.7889], ["Ta", 0.5577, 0.2845, 0.8785], ["Ta", 0.6995, 0.0651, 0.8733], ["O", 0.4022, 0.6263, 0.9021], ["Ta", 0.997, 0.8718, 0.8767], ["O", 0.4651, 0.4822, 0.9597], ["O", 0.5211, 0.5117, 0.74], ["O", 0.3414, 0.2249, 0.7378], ["O", 0.1952, 0.6468, 0.6989], ["O", 0.1233, 0.0462, 0.9039], ["O", 0.2264, 0.5064, 0.8517], ["Ga", 0.474, 0.334, 0.9424], ["O", 0.6098, 0.2855, 0.9608], ["O", 0.9115, 0.7111, 0.8519], ["O", 0.9761, 0.1709, 0.9225], ["O", 0.4074, 0.2642, 0.8582], ["Ga", 0.3481, 0.1136, 0.7641], ["O", 0.2702, 0.4139, 0.7993], ["O", 0.5336, 0.4569, 0.8181], ["Ta", 0.4501, 0.9198, 0.771], ["O", 0.0136, 0.7697, 0.9085], ["O", 0.067, 0.7986, 0.7943], ["O", 0.6928, 0.0969, 0.6928]]}, "definitions": "The barrier for holes is the channel's valence edge less the insulator's, and that for electrons is the insulator's conduction edge less the channel's. By our own rule, the glass's valence edge passes over one filled level for every 20 anions, which in oxides usually puts it 0.2 to 0.7 eV under the highest, and with nitrogen can put it further. Its conduction edge passes over up to as many empty levels that are spread over fewer than ten atoms.", "run_times": ["r²SCAN and HSE06 on the channel's crystal (4 atoms): 11 s on 16 vCPUs (Intel Xeon).", "melt, quench and vibrations of the glass with PET-MAD, 6 runs (96 atoms): 1,334 to 1,470 s each on 4 vCPUs (AMD EPYC).", "r²SCAN relaxation of the glass in the DFT code, 6 runs (96 atoms): 262 to 1,346 s each on 16 vCPUs (Intel Xeon).", "levels of the glass in the DFT code, once with HSE06 and twice with dielectric-dependent PBE0, 6 runs (96 atoms): 199 to 404 s each on 16 vCPUs (AMD EPYC).", "melt and quench of the insulator on the channel with PET-MAD, 10 runs (286 atoms): 1,028 to 1,871 s each on 16 vCPUs (AMD EPYC, Intel Xeon).", "r²SCAN relaxation of the stack in the DFT code, 10 runs (376 atoms): 336 to 898 s each on 16 vCPUs (AMD EPYC, Intel Xeon)."]}